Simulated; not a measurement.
{"formula": "Nb3GeC", "space_group": "Cmcm", "property": "orbital make-up of the electronic states", "method": {"name": "r²SCAN, with Löwdin's projections of the states", "program": "our DFT code", "known_error": "In our tests on 61 crystals, our DFT code and VASP agreed within 0.05 eV on a centre and 1 point on a share nine times in ten, but another choice of orbitals often changes a share by 10 to 60% of itself, and typically moves a centre by 0.1 eV, or by 0.3 for an early metal's d and 0.7 for a metal's p."}, "notes": ["Our DFT code projects the states on free atoms' orbitals, made orthogonal by Löwdin's method, and our own script averages over energy, so counts and shares are approximate.", "A shell's centre is the mean energy of the middle 80% of its filled states, over all its element's atoms, and its marks are the means around their 10% and 90% points. Its count includes its share of the bonds, so a formally empty shell has one too.", "Energies are from the Fermi level, and states are counted down to −17 eV. A shell may have gaps between its marks, so its centre is a mean and needn't be a level. Weight in a distant band can pull a mark far out, and the centre too.", "Densities of states are of both spins, and are converged to about 5%, except beside narrow peaks and in dips. Those at the Fermi level are averaged over about 0.1 eV, so beside a steep edge they take in its tail.", "The rest of the states lies in shells that aren't named, such as most elements' outer s, or in no orbital, as between the atoms. Most metals' empty p shells aren't projected on, so their neighbours' counts and shares take in part of that weight."], "values": {"filled_shells": {"Nb 4d": {"electrons_per_atom": 4.2, "centre_eV": -2.98, "lower_mark_eV": -7.1, "upper_mark_eV": -0.7}, "Ge 4s": {"electrons_per_atom": 1.2, "centre_eV": -9.83, "lower_mark_eV": -10.4, "upper_mark_eV": -6.8}, "Ge 4p": {"electrons_per_atom": 2.9, "centre_eV": -3.75, "lower_mark_eV": -5.7, "upper_mark_eV": -1.9}, "C 2p": {"electrons_per_atom": 3.2, "centre_eV": -4.45, "lower_mark_eV": -5.9, "upper_mark_eV": -2.7}}, "states_at_the_fermi_level_per_eV_per_atom": 0.45, "mean_states_per_eV_per_atom_in_ranges_from_the_fermi_level": {"−1.5 to 0 eV": 0.42, "−0.3 to 0 eV": 0.41, "0 to 0.3 eV": 0.4, "0 to 1.5 eV": 0.6}, "shares_at_the_fermi_level_percent": {"Nb 4d": 85, "Ge 4p": 5, "C 2p": 5, "the rest": 5}, "states_at_the_fermi_level_per_eV_per_atom_of_its_element": {"Nb 4d": 0.64, "Ge 4s": 0.01, "Ge 4p": 0.12, "C 2p": 0.11}}, "structure": {"cell": {"a": 3.343, "b": 10.566, "c": 8.358}, "sites": [["Nb", "4c", 0, 0.052, 0.25], ["Nb", "8f", 0, 0.3663, 0.0529], ["Ge", "4c", 0, 0.7445, 0.25], ["C", "4a", 0, 0, 0]], "relaxed_in": "r²SCAN", "starting_structure": "a calculated one, made by putting other elements into a structure from the Materials Project or the Crystallography Open Database and relaxing it with the learned potential PET-OMat"}, "ground_state": {"method": "r²SCAN", "program": "our DFT code", "energy_above_hull_meV_per_atom": 0, "magnetic_order": "none"}, "notes_on_the_results": {"notes": ["Within 1.5 eV of the Fermi level the density of states, per eV and atom and averaged over about 0.1 eV, is highest (0.80) at +1.45 eV. Within 1.5 eV of the Fermi level it is lowest (0.33) at −0.70 eV."]}, "run_times": {"this_property": ["Our DFT code, r²SCAN single point with density of states (10 atoms, 605 k-points, 3,528-point k-mesh for the density of states): 34 s on 16 vCPUs (AMD EPYC)."]}}